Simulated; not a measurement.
{"formula": "C14H8Cu2N6O", "space_group": "C2/c", "property": "electric field gradients and quadrupole couplings", "method": {"name": "r²SCAN+rVV10", "program": "dft", "known_error": "In our tests on 74 crystals, 83 quadrupole couplings of various elements lay typically 10% from the measured ones, and within 25% four times in five, though small ones can be far off."}, "notes": ["The gradients are for atoms at rest. Vzz is the tensor's principal value of largest size. A coupling is the size of eQVzz/h, for the isotope's tabulated quadrupole moment Q (Stone, IAEA, INDC(NDS)-0833, 2021). A site's number counts its element's sites in the structure's order.", "Our tests had no ²H, and no ¹⁴N in a molecule. Where water or a CH₃, NH₃ or NH₄ group turns, a measured coupling is an average, and can be far smaller.", "The remaining notes are on the crystal's structure and ground state.", "r²SCAN+rVV10 puts Cu's and Ag's filled d levels too high, so such a compound's gap is typically 0.6 to 1.1 eV too narrow, and can close."], "caution": "Some of these results are doubtful; see the notes after them.", "values": {"sites": {"Cu": {"Vzz_1e21_V_per_m2": -6.89, "asymmetry": 0.83, "Vzz_axis": "towards a neighbouring C", "isotope": "63Cu", "quadrupole_coupling_size_MHz": 36.6, "highest_NQR_line_MHz": 20.3}, "C1": {"Vzz_1e21_V_per_m2": 3.14, "asymmetry": 0.84}, "C2": {"Vzz_1e21_V_per_m2": 3.01, "asymmetry": 0.1}, "C3": {"Vzz_1e21_V_per_m2": 3.94, "asymmetry": 0.03}, "C4": {"Vzz_1e21_V_per_m2": -3.19, "asymmetry": 0.63}, "C5": {"Vzz_1e21_V_per_m2": -6.1, "asymmetry": 0.05}, "C6": {"Vzz_1e21_V_per_m2": 3.37, "asymmetry": 0.25}, "C7": {"Vzz_1e21_V_per_m2": -1.76, "asymmetry": 0.77}, "O": {"Vzz_1e21_V_per_m2": 13.2, "asymmetry": 0.15, "isotope": "17O", "quadrupole_coupling_size_MHz": 8.18, "highest_NQR_line_MHz": 2.44}, "N1": {"Vzz_1e21_V_per_m2": -8.47, "asymmetry": 0.58, "isotope": "14N", "quadrupole_coupling_size_MHz": 4.19, "highest_NQR_line_MHz": 3.74}, "N2": {"Vzz_1e21_V_per_m2": -7.48, "asymmetry": 0.16, "isotope": "14N", "quadrupole_coupling_size_MHz": 3.7, "highest_NQR_line_MHz": 2.92}, "N3": {"Vzz_1e21_V_per_m2": -5.35, "asymmetry": 0.07, "isotope": "14N", "quadrupole_coupling_size_MHz": 2.64, "highest_NQR_line_MHz": 2.03}, "H1": {"Vzz_1e21_V_per_m2": 2.81, "asymmetry": 0.03, "isotope": "2H", "quadrupole_coupling_size_MHz": 0.194, "highest_NQR_line_MHz": 0.147}, "H2": {"Vzz_1e21_V_per_m2": 2.7, "asymmetry": 0.08, "isotope": "2H", "quadrupole_coupling_size_MHz": 0.187, "highest_NQR_line_MHz": 0.144}, "H3": {"Vzz_1e21_V_per_m2": 2.89, "asymmetry": 0.05, "isotope": "2H", "quadrupole_coupling_size_MHz": 0.199, "highest_NQR_line_MHz": 0.152}, "H4": {"Vzz_1e21_V_per_m2": 2.78, "asymmetry": 0.06, "isotope": "2H", "quadrupole_coupling_size_MHz": 0.192, "highest_NQR_line_MHz": 0.147}}}, "structure": {"cell": {"a": 9.617, "b": 15.542, "c": 9.269, "beta": 108.59}, "sites": [["Cu", "8f", 0.2116, 0.0508, 0.1653], ["C", "8f", 0.0065, 0.2029, 0.4224], ["C", "8f", 0.0482, 0.289, 0.4387], ["C", "8f", 0.0583, 0.3527, 0.1047], ["C", "8f", 0.1155, 0.2908, 0.7831], ["C", "8f", 0.2055, 0.004, 0.4858], ["C", "8f", 0.2043, 0.3282, 0.1619], ["C", "8f", 0.2361, 0.2408, 0.1701], ["O", "4e", 0, 0.7636, 0.25], ["N", "8f", 0.0754, 0.3713, 0.7713], ["N", "8f", 0.1337, 0.1781, 0.1306], ["N", "8f", 0.2067, 0.026, 0.3654], ["H", "8f", 0.0287, 0.4203, 0.0939], ["H", "8f", 0.0862, 0.1511, 0.4526], ["H", "8f", 0.163, 0.3066, 0.4843], ["H", "8f", 0.209, 0.1244, 0.8036]], "relaxed_in": "r²SCAN+rVV10", "starting_structure": "a measured one from the Crystallography Open Database"}, "ground_state": {"method": "r²SCAN+rVV10", "program": "dft", "energy_above_hull_meV_per_atom": 292, "magnetic_order": "none"}, "notes_on_the_results": {"notes": ["By Löwdin's projections, Cu's d orbitals hold 9.64 electrons, and dxy + dx²−y² − (dxz + dyz)/2 − dz² is +0.16, with z along the axis of Vzz. These counts move charge from anions to cations, so they compare only between sites with like neighbours, and to about 0.03 electron. A positive imbalance makes Vzz more positive, but uneven p orbitals, which aren't counted, often outweigh it.", "Where the asymmetry is near 1, Vzz's sign and axis say little.", "The remaining notes are on the crystal's structure and ground state.", "Its volume ends 5% smaller than in the measured structure from which it began. The calculation leaves out thermal and zero-point expansion."]}, "run_times": {"this_property": ["r²SCAN+rVV10 single point with electric field gradients (62 atoms, 4×4×4 k-mesh): 31 s on 16 vCPUs (AMD EPYC).", "r²SCAN+rVV10 single point (62 atoms, 4×4×4 k-mesh): 53 s on 16 vCPUs (AMD EPYC).", "Together these used 22 vCPU-minutes."]}}